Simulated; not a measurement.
{"film": "amorphous InGaZnO₄", "defect": "one H in an oxygen vacancy", "method": "Plane-wave PAW DFT in VASP 6.6.1, with the potentials In_d, Ga_d_GW, Zn, O and H, at 450 eV, in a periodic amorphous cell of about 72 metal atoms, made self-consistent at the one k-point (¼, ¼, ¼). Each run begins with a rough one in PBEsol, which in a charged cell gives a BRMIX warning, as it starts from neutral atoms. Every run is a single point at a structure that r²SCAN relaxed in our DFT code, in a cell that a learned potential had quenched. A defect's structure is a minimum from a search about one site. It needn't be the lowest there, nor its charge the stable one. The cell has one defect for about 100 O, and a uniform background cancels any charge. Its O are matched to the perfect film's by the least movement, which also names any vacant site, and a distance from the defect is from the nearest of that site and its H. r²SCAN and LAK are meta-GGAs, and HSE06 is a screened hybrid. A quadrupole coupling, as NMR sees it, is C_Q = eQV_zz/h, where V_zz is the largest principal value in size of the electric field gradient at the nucleus, with the atoms at rest and no spin. η is that tensor's asymmetry, from 0 to 1, and near 1 the sign of C_Q means little. Q is 2.85783 for ²H, −25.58 for ¹⁷O, 772 for ¹¹⁵In, 107 for ⁷¹Ga and 122 for ⁶⁷Zn, in mb (Pyykkö, Mol. Phys. 116, 1328, 2018), the last good to 8%. The cores are frozen, so their polarisation is left out. The atoms described are any H, any hydroxyl's O, the nearest metal to any H on metal and, where electrons are trapped, the nearby metal or pair of metals whose spheres gain most s electrons in r²SCAN. Beside an H, those must also match the metals that hold the electrons in our DFT code. If that leaves no O or no metal, the most changed one is added, which is that within 4 Å whose 1s level the defect moves most, up or down. In, Ga and Zn count as bonded to O within 2.65, 2.35 and 2.5 Å, and to H within 2.45, 2.2 and 2.25, and H to O within 1.3.", "film's_making": "The film is modelled by 8 cubic, periodic and stoichiometric cells of 168 atoms, with no surface and no hydrogen of their own. A learned potential cooled each from a melt, at 10 K/ps from 1,900 to 700 K, at no pressure. r²SCAN relaxed the cells to zero pressure, though a cube keeps a shear stress of about 1 GPa, and aged them: it put a vacancy (neutral, and +2) or a proton at each O, or a hydride beside each metal atom, relaxed, undid that and relaxed again, and kept any form that was over 0.04 eV lower with no O–O or metal–metal bond. A wider search can still find lower ones. A sputtered or ALD film isn't made so, and its structure may differ.", "known_errors": "Against PySCF's r²SCAN with all electrons in 11 small molecules, the gradients at In, Ga and Zn were on average 10 to 12% too small with the usual potentials, and 2 to 4% with semicore ones, which free the next s and p shells. With either they were about 4% too small at O, and 3% too large at H. In four cells of amorphous InGaZnO₄, semicore potentials raised In's by 10%, Ga's by 9% and Zn's by 4%. No value here is corrected for that. In five defects' cells with the usual potentials, a cutoff of 600 eV or four k-points moved an element's in r²SCAN by under 1% on average. No larger cell was tried, and no second code has repeated a film.", "lab_check": "Against seven measured couplings of Zn, Ga and O in crystalline oxides and hydroxides, r²SCAN's median miss was 20%, which misses our bar of 15%, LAK's 20% and HSE06's 18%. r²SCAN's were 20 to 26% too small at three Ga, 43% at the one Zn, and up to 17% too large at three O. With semicore potentials, which we tried afterwards, its median miss was 18%. We found none at In or H, or in a film.", "series": "Quadrupole couplings: single H atoms in oxygen vacancies in amorphous InGaZnO₄", "cell": {"name": "cell 1, site 94", "atoms_with_no_defect": "In24 Ga24 Zn24 O96", "side_Å": 12.93, "film's_density_g/cm³": 5.84}, "charge": "−1", "hydrogen_is": "H on metal", "metals_about_the_vacant_site_in_the_perfect_film": "In3", "atoms_within_4_Å_of_the_defect_or_described_below,_by_their_numbers_in_this_cell,_xyz_in_Å": "the vacant site: -0.63 -0.31 0.19; H 167: 0.00 0.00 0.00; O 166: -2.22 -0.20 0.95; In 3: 1.36 -1.26 0.14; In 17: -1.93 -0.86 -1.03; In 13: -0.64 1.48 0.97; O 139: -0.18 -2.34 -1.01; O 153: 2.03 0.14 -1.37; Zn 51: 0.46 1.19 -2.18; O 121: -0.45 2.37 -0.99; O 127: -0.02 0.48 2.78; O 162: 0.65 -2.41 1.85; O 86: -1.02 0.01 -2.83; O 72: 2.69 0.49 1.36; In 2: -0.75 -1.45 3.07; O 126: -3.20 1.00 -1.23; O 101: 0.73 2.84 1.70; Ga 38: -3.56 1.04 1.40; O 76: -1.97 -2.86 2.18; O 94: -2.53 2.60 0.95; Zn 65: -2.38 2.77 -1.09; O 136: -2.80 -2.48 -2.10; In 21: 3.56 1.39 -0.52; In 7: 1.79 1.62 3.05; O 165: 2.79 -2.73 0.40; In 12: 6.18 0.10 -0.01", "about_this_form": ["A wider search in r²SCAN has since found a lower form at this site and charge.", "In r²SCAN this form's highest filled level lies over the conduction edge or within 0.3 eV of it, so in a larger cell the band may take its electrons.", "Its H is bonded as at charge +1, and metals nearby trap the two further electrons. Except in Ga-rich films with no In, such forms nearly always lie over their site's form at +1 in HSE06, even with the Fermi level at the conduction edge."], "nuclei": [{"nucleus": "²H of atom 167", "is": "an H on metal", "neighbours_(and_how_many_O_each_metal_has)": "In at 1.86 Å (5 O), In at 1.88 Å (5 O), In at 2.35 Å (5 O); nearest O at 2.42 and 2.45 Å", "C_Q_MHz": {"r²SCAN": 0.06, "LAK": 0.062, "HSE06": 0.062}, "η": {"r²SCAN": 0.38, "LAK": 0.38, "HSE06": 0.4}}, {"nucleus": "¹⁷O of atom 139", "is": "the most changed O within 4 Å", "neighbours_(and_how_many_O_each_metal_has)": "Zn at 2.07 Å (4 O), In at 2.20 Å (5 O), In at 2.29 Å (5 O), In at 2.36 Å (5 O)", "from_the_defect_Å": 2.4, "in_the_perfect_film": "Zn at 1.98 Å (5 O), In at 2.04 Å (5 O), In at 2.14 Å (5 O)", "moved_from_there_Å": 0.49, "in_the_perfect_film_in_r²SCAN": {"C_Q_MHz": 3.68, "η": 0.76}, "C_Q_MHz": {"r²SCAN": 4.65, "LAK": 4.4, "HSE06": 4.87}, "η": {"r²SCAN": 0.53, "LAK": 0.57, "HSE06": 0.48}}, {"nucleus": "¹¹⁵In of atom 3", "is": "the nearest metal to an H on metal", "neighbours": "O at 2.07, 2.16, 2.18, 2.20 and 2.52 Å; H at 1.86 Å; nearest metal Ga at 3.01 Å", "from_the_defect_Å": 1.86, "in_the_perfect_film": "O at 2.04, 2.09, 2.12, 2.15 and 2.17 Å; nearest metal Ga at 3.03 Å", "moved_from_there_Å": 0.35, "in_the_perfect_film_in_r²SCAN": {"C_Q_MHz": -161, "η": 0.74}, "C_Q_MHz": {"r²SCAN": -271, "LAK": -269, "HSE06": -283}, "η": {"r²SCAN": 0.96, "LAK": 0.96, "HSE06": 0.95}}, {"nucleus": "¹¹⁵In of atom 12", "is": "a metal with a share of the trapped electrons", "neighbours": "O at 2.08, 2.10 and 2.11 Å; nearest metal In at 2.95 Å", "from_the_defect_Å": 6.15, "in_the_perfect_film": "O at 2.06, 2.11, 2.11, 2.21 and 2.26 Å; nearest metal Ga at 2.91 Å", "moved_from_there_Å": 1.8, "s_electrons_gained_in_r²SCAN": 0.18, "in_the_perfect_film_in_r²SCAN": {"C_Q_MHz": 308, "η": 0.83}, "C_Q_MHz": {"r²SCAN": 124, "LAK": 136, "HSE06": 135}, "η": {"r²SCAN": 0.25, "LAK": 0.16, "HSE06": 0.1}}, {"nucleus": "¹¹⁵In of atom 21", "is": "a metal with a share of the trapped electrons", "neighbours": "O at 2.13, 2.16, 2.26, 2.34 and 2.47 Å; nearest metal In at 2.96 Å", "from_the_defect_Å": 3.86, "in_the_perfect_film": "O at 2.09, 2.12, 2.13, 2.19 and 2.24 Å; nearest metal Ga at 3.02 Å", "moved_from_there_Å": 0.36, "s_electrons_gained_in_r²SCAN": 0.06, "in_the_perfect_film_in_r²SCAN": {"C_Q_MHz": 318, "η": 0.65}, "C_Q_MHz": {"r²SCAN": -229, "LAK": -221, "HSE06": -237}, "η": {"r²SCAN": 0.65, "LAK": 0.74, "HSE06": 0.69}}], "other_atoms_within_4_Å": {"columns": "the atom (and its neighbours), its distance from the defect in Å, C_Q in MHz in the perfect film in r²SCAN, the same here in r²SCAN, LAK and HSE06, and η here in r²SCAN", "rows": ["O 166 (In2Ga) 1.77 5.19 -3.83 -3.60 -3.99 0.71", "In 17 (5 O and 1 H, was 5 O) 1.87 -173 -250 -245 -263 0.53", "In 13 (5 O and 1 H, was 5 O) 1.88 323 157 154 167 0.58", "O 153 (In2GaZn) 2.45 1.77 1.65 1.51 1.80 0.27", "Zn 51 (4 O) 2.52 23.1 -24.9 -25.2 -25.9 0.67", "O 121 (InZn3) 2.61 -1.23 -1.81 -1.71 -1.87 0.40", "O 127 (In3Zn) 2.78 -2.24 -1.80 1.69 -1.96 0.98", "O 162 (In2GaZn) 2.97 -1.84 2.86 2.68 2.95 0.54", "O 86 (InGaZn2) 3.01 -1.69 -2.17 -2.13 -2.28 0.22", "O 72 (In3Ga, was In2Ga) 3.05 4.20 2.55 2.40 2.69 0.80", "In 2 (5 O) 3.10 236 269 268 282 0.64", "O 126 (InGaZn) 3.22 4.64 4.28 4.08 4.41 0.06", "O 101 (In2Zn) 3.39 3.34 3.46 3.17 3.67 0.23", "Ga 38 (4 O) 3.45 -15.9 -22.9 -23.1 -24.0 0.28", "O 76 (InGaZn) 3.51 4.95 4.53 4.17 4.73 0.84", "O 94 (InGaZn2) 3.56 2.37 -1.25 1.11 -1.30 0.93", "Zn 65 (4 O) 3.77 25.0 -16.5 -16.7 -17.2 0.98", "O 136 (In2Ga) 3.83 5.92 5.63 5.31 5.74 0.58", "In 7 (5 O) 3.89 272 -245 -244 -259 0.96", "O 165 (InGaZn) 3.93 4.49 3.82 3.56 4.02 0.86"]}, "run_times": ["r²SCAN ground state, with core levels and field gradients, in VASP, 2 runs (168 atoms): 577 to 625 s each on 16 vCPUs (AMD EPYC, Intel Xeon).", "LAK ground state, with core levels and field gradients, in VASP (168 atoms): 894 s on 16 vCPUs (Intel Xeon).", "HSE06 ground state, with core levels and field gradients, in VASP (168 atoms): 2,903 s on 16 vCPUs (AMD EPYC)."]}